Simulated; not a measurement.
{"material": "I4/mmm Pt₂Si(100) on Pmmn Ag₃Sn(100)", "family": "joints between two conductors", "design": {"substrate": "Ag3Sn", "film": "Pt2Si", "fit": 1}, "method": "One abrupt interface between two stoichiometric slabs in vacuum, at 0 K, with the film strained to the substrate. Indices are on the axes of each space group's standard setting. Each crystal was relaxed beforehand in r²SCAN+rVV10 in VASP. The learned potential PET-MAD ranked its faces and endings, and with D3 chose the arrangement, and but for magnetic metals and some other magnets set the film's thinning and inner displacements and each slab's far face, which DFT holds as they are. r²SCAN+rVV10 in our DFT code (PAW, 480 eV, dipole correction) relaxed up to 6 Å on each side of the interface, and the same atoms of each slab alone, for up to three pairs of endings. The values are those of the pair with the highest work of separation less the cost of its two cuts, which is the potential's less what the bare slabs gain in DFT.", "check_against_measurements": {"summary": "The works were compared with published values for 30 pairs. The 6 pairs of solid elements, whose values rest on estimated surface energies, were 0.27 J/m² off (root mean square), but the 24 of a metal on a carbide, nitride or boride, mostly measured as liquid drops and then raised by 28% (the median by which the solid metals' calculated surface energies exceed their liquids' measured surface tensions), were 1.3 J/m² too high on average, and their differences hardly beat predicting none (1.15 against 1.26 J/m²). The work functions of 41 faces, nearly all of elements, were 0.31 eV off, and 0.11 eV too low on average. Works between other compounds, and the distance, are unchecked. About a fifth of the library was added after this comparison: most of its magnets, ordered alloys and semimetals, every crystal of over 24 atoms, and those with Pr, Nd or a noble gas.", "properties": {"work of separation": {"bar": "missed, with an error in a change of 1.18 J/m², against a bar of 0.45 and 1.44 for predicting no change", "least_change_taken_as_resolved": "1.45 J/m²"}, "contact potential": {"bar": "missed, with an error in a change of 0.41 eV, against a bar of 0.30 and 0.82 for predicting no change", "least_change_taken_as_resolved": "0.45 eV"}}}, "warnings": ["Nothing tests how far the two crystals would react in time, or whether this interface could be grown. Other faces, endings or oxygen contents can give very different values."], "substrate": {"formula": "Ag3Sn", "space_group": "Pmmn", "lattice_lengths_A": [4.764, 6.022, 5.165], "face": "(100)", "cells_in_the_ending": 1, "outer_planes_before_relaxing": "Ag₃Sn, Ag₃Sn at 2.4 Å", "on_the_relaxed_bare_face": "each element's outermost atom lies at a depth of 0.0 Å for Sn and 0.1 Å for Ag", "bare_work_function_eV": 4.62}, "film": {"formula": "Pt2Si", "space_group": "I4/mmm", "lattice_lengths_A": [3.938, 3.938, 5.954], "face": "(100)", "cells_in_the_ending": 1, "outer_planes_before_relaxing": "Pt₂Si, Pt₂Si at 2.0 Å", "on_the_relaxed_bare_face": "each element's outermost atom lies at a depth of 0.0 Å for Si and 0.1 Å for Pt", "note": "The lattice lengths are the unstrained crystal's, and the bare levels the strained film's.", "bare_work_function_eV": 5.28}, "fit": "4 cells of Pt₂Si(100) on 3 of Ag₃Sn(100), with [001] along [010], in 93.3 Å² and 132 atoms; the film is strained by +1.1% and −1.6% in the plane and +0.5% along its normal", "values": {"work_of_separation_J_per_m2": 2.33, "shortest_distance_across_A": 2.67, "contact_potential_eV": 0.66}, "standard_errors": {}, "definitions": {"work_of_separation_J_per_m2": "The energy to part the interface into two relaxed slabs, with the film still strained.", "shortest_distance_across_A": "The shortest distance between an atom of the substrate and one of the film.", "contact_potential_eV": "The film's work function less the substrate's, on the bare faces that join."}, "search": ["the learned potential PET-MAD, with D3's dispersion, relaxed 32 placings, and has a work of separation of 2.50 J/m² for this one", "Ag₃Sn ends, before relaxing and in one cell of its face, in Ag₃Sn, Ag₃Sn at 2.4 Å", "Pt₂Si ends, before relaxing and in one cell of its face, in Pt₂Si, Pt₂Si at 2.0 Å"], "other_endings": [], "bonding": "shortest distance across 2.67 Å (Pt–Sn, the film's atom first); contacts within 1.17 times their covalent radii and 0.7 Å of both atoms' shortest: Pt–Sn 6.4 per nm² at 2.67–2.83 Å, Si–Ag 7.5 per nm² at 2.69–2.90 Å, Pt–Ag 19.3 per nm² at 2.72–3.17 Å", "structure": {"cell_A": [[0.0, 6.022, 0.0], [-15.496, 0.0, 0.0], [0.0, 0.0, 35.84]], "symbols": "Ag Ag Ag Sn Ag Ag Ag Sn Ag Ag Ag Sn Ag Ag Ag Sn Ag Ag Ag Sn Ag Ag Ag Sn Ag Ag Ag Sn Ag Ag Ag Sn Ag Ag Ag Sn Ag Ag Ag Sn Ag Ag Ag Sn Ag Ag Ag Sn Ag Ag Ag Sn Ag Ag Ag Sn Ag Ag Ag Sn Pt Pt Si Pt Pt Si Pt Pt Si Pt Pt Si Pt Pt Si Pt Pt Si Pt Pt Si Pt Pt Si Pt Pt Si Pt Pt Si Pt Pt Si Pt Pt Si Pt Pt Si Pt Pt Si Pt Pt Si Pt Pt Si Pt Pt Si Pt Pt Si Pt Pt Si Pt Pt Si Pt Pt Si Pt Pt Si Pt Pt Si Pt Pt Si", "substrate_atoms": 60, "positions_from_the_learned_potential_A": [[-9.43, 3.01, 7.17], [-6.88, 4.54, 7.19], [-6.88, 1.49, 7.18], [-9.43, 0.0, 6.93], [-6.02, 0.0, 9.53], [-8.62, 4.56, 9.53], [-8.62, 1.46, 9.53], [-6.06, 3.01, 9.54], [-9.44, 3.01, 11.93], [-6.91, 4.52, 11.93], [-6.91, 1.51, 11.93], [-9.46, 0.0, 11.93], [-6.03, 5.93, 14.28], [-8.6, 4.62, 14.31], [-8.6, 1.58, 14.33], [-6.01, 2.91, 14.27], [-9.59, 3.33, 16.59], [-6.9, 4.16, 16.57], [-6.93, 1.16, 16.63], [-9.55, 0.35, 16.81], [-4.26, 3.01, 7.17], [-1.72, 4.54, 7.19], [-1.72, 1.49, 7.18], [-4.27, 0.0, 6.93], [-0.85, 0.0, 9.53], [-3.46, 4.56, 9.53], [-3.45, 1.46, 9.53], [-0.89, 3.01, 9.54], [-4.27, 3.01, 11.93], [-1.74, 4.52, 11.93], [-1.74, 1.51, 11.93], [-4.3, 0.0, 11.93], [-0.89, 5.89, 14.33], [-3.51, 4.48, 14.39], [-3.45, 1.43, 14.32], [-0.87, 2.89, 14.3], [-4.37, 2.62, 16.79], [-1.84, 4.05, 16.61], [-1.83, 1.08, 16.66], [-4.36, 5.79, 17.04], [-14.59, 3.01, 7.17], [-12.05, 4.54, 7.19], [-12.05, 1.49, 7.18], [-14.6, 0.0, 6.93], [-11.18, 0.0, 9.53], [-13.79, 4.56, 9.53], [-13.79, 1.46, 9.53], [-11.22, 3.01, 9.54], [-14.6, 3.01, 11.93], [-12.07, 4.52, 11.93], [-12.07, 1.51, 11.93], [-14.63, 0.0, 11.93], [-11.2, 0.14, 14.38], [-13.72, 4.67, 14.3], [-13.72, 1.58, 14.35], [-11.24, 3.13, 14.31], [-14.61, 3.33, 16.57], [-12.12, 4.88, 16.79], [-12.12, 1.82, 16.84], [-14.69, 0.35, 16.8], [-4.37, 5.19, 28.86], [-4.37, 2.02, 28.86], [-6.3, 0.6, 28.91], [-6.3, 2.11, 26.9], [-6.3, 5.11, 26.9], [-4.37, 3.61, 27.03], [-4.37, 5.1, 24.95], [-4.37, 2.13, 24.95], [-6.3, 0.6, 24.96], [-6.32, 2.1, 22.99], [-6.32, 5.15, 22.99], [-4.37, 3.63, 23.0], [-4.37, 5.21, 21.09], [-4.37, 2.12, 21.08], [-6.33, 0.66, 20.95], [-6.27, 2.26, 19.04], [-6.25, 5.22, 19.0], [-4.37, 3.68, 19.25], [-8.24, 5.19, 28.86], [-8.24, 2.02, 28.86], [-10.18, 0.6, 28.91], [-10.18, 2.11, 26.9], [-10.18, 5.11, 26.9], [-8.24, 3.61, 27.03], [-8.24, 5.1, 24.95], [-8.24, 2.13, 24.95], [-10.18, 0.6, 24.96], [-10.17, 2.08, 22.98], [-10.17, 5.13, 22.97], [-8.25, 3.62, 22.98], [-8.23, 5.12, 20.99], [-8.26, 2.12, 21.01], [-10.18, 0.56, 20.94], [-10.18, 2.04, 18.99], [-10.2, 5.0, 19.0], [-8.22, 3.62, 19.04], [-12.11, 5.19, 28.86], [-12.11, 2.02, 28.86], [-14.05, 0.6, 28.91], [-14.05, 2.11, 26.9], [-14.05, 5.11, 26.9], [-12.11, 3.61, 27.03], [-12.11, 5.1, 24.95], [-12.11, 2.13, 24.95], [-14.05, 0.6, 24.96], [-14.05, 2.07, 22.98], [-14.05, 5.12, 22.98], [-12.11, 3.59, 22.99], [-12.11, 5.06, 21.02], [-12.12, 2.04, 21.04], [-14.05, 0.55, 20.94], [-14.06, 2.03, 18.98], [-14.03, 4.99, 18.99], [-12.12, 3.5, 19.12], [-0.49, 5.19, 28.86], [-0.49, 2.02, 28.86], [-2.43, 0.6, 28.91], [-2.43, 2.11, 26.9], [-2.43, 5.11, 26.9], [-0.49, 3.61, 27.03], [-0.49, 5.1, 24.95], [-0.49, 2.13, 24.95], [-2.43, 0.6, 24.96], [-2.41, 2.1, 22.99], [-2.41, 5.14, 22.98], [-0.48, 3.61, 22.98], [-0.5, 5.11, 20.99], [-0.48, 2.11, 21.01], [-2.41, 0.65, 20.95], [-2.47, 2.25, 19.04], [-2.48, 5.21, 19.01], [-0.51, 3.6, 19.05]], "relaxed_positions_A": [[-9.43, 3.01, 7.17], [-6.88, 4.54, 7.19], [-6.88, 1.49, 7.18], [-9.43, 0.0, 6.93], [-6.02, 0.0, 9.53], [-8.62, 4.56, 9.53], [-8.62, 1.46, 9.53], [-6.06, 3.01, 9.54], [-9.44, 3.01, 11.93], [-6.91, 4.52, 11.93], [-6.91, 1.51, 11.93], [-9.46, 0.0, 11.93], [-6.03, 5.93, 14.27], [-8.6, 4.62, 14.31], [-8.59, 1.57, 14.35], [-6.0, 2.9, 14.26], [-9.58, 3.32, 16.59], [-6.88, 4.16, 16.56], [-6.92, 1.15, 16.64], [-9.54, 0.34, 16.8], [-4.26, 3.01, 7.17], [-1.72, 4.54, 7.19], [-1.72, 1.49, 7.18], [-4.27, 0.0, 6.93], [-0.85, 0.0, 9.53], [-3.46, 4.56, 9.53], [-3.45, 1.46, 9.53], [-0.89, 3.01, 9.54], [-4.27, 3.01, 11.93], [-1.74, 4.52, 11.93], [-1.74, 1.51, 11.93], [-4.3, 0.0, 11.93], [-0.88, 5.89, 14.34], [-3.52, 4.49, 14.38], [-3.44, 1.43, 14.32], [-0.87, 2.91, 14.27], [-4.38, 2.63, 16.8], [-1.85, 4.05, 16.6], [-1.86, 1.06, 16.66], [-4.36, 5.8, 17.06], [-14.59, 3.01, 7.17], [-12.05, 4.54, 7.19], [-12.05, 1.49, 7.18], [-14.6, 0.0, 6.93], [-11.18, 0.0, 9.53], [-13.79, 4.56, 9.53], [-13.79, 1.46, 9.53], [-11.22, 3.01, 9.54], [-14.6, 3.01, 11.93], [-12.07, 4.52, 11.93], [-12.07, 1.51, 11.93], [-14.63, 0.0, 11.93], [-11.2, 0.12, 14.38], [-13.7, 4.67, 14.31], [-13.71, 1.58, 14.36], [-11.22, 3.12, 14.29], [-14.6, 3.32, 16.56], [-12.13, 4.88, 16.82], [-12.13, 1.8, 16.86], [-14.71, 0.34, 16.8], [-4.37, 5.2, 28.88], [-4.37, 2.02, 28.88], [-6.3, 0.6, 28.93], [-6.3, 2.12, 26.92], [-6.3, 5.11, 26.92], [-4.37, 3.61, 27.05], [-4.37, 5.1, 24.97], [-4.37, 2.13, 24.97], [-6.3, 0.6, 24.98], [-6.32, 2.11, 23.0], [-6.32, 5.15, 22.99], [-4.37, 3.64, 23.02], [-4.37, 5.23, 21.09], [-4.37, 2.13, 21.09], [-6.33, 0.67, 20.93], [-6.28, 2.28, 19.03], [-6.26, 5.21, 19.0], [-4.37, 3.69, 19.27], [-8.24, 5.2, 28.88], [-8.24, 2.02, 28.88], [-10.18, 0.6, 28.93], [-10.18, 2.12, 26.92], [-10.18, 5.11, 26.92], [-8.24, 3.61, 27.05], [-8.24, 5.1, 24.97], [-8.24, 2.13, 24.97], [-10.18, 0.6, 24.98], [-10.17, 2.08, 22.99], [-10.18, 5.12, 22.98], [-8.25, 3.61, 23.0], [-8.24, 5.12, 21.0], [-8.26, 2.1, 21.01], [-10.19, 0.54, 20.93], [-10.18, 2.03, 18.97], [-10.2, 4.98, 18.98], [-8.23, 3.61, 19.07], [-12.12, 5.2, 28.88], [-12.12, 2.02, 28.88], [-14.05, 0.6, 28.93], [-14.05, 2.12, 26.92], [-14.05, 5.11, 26.92], [-12.11, 3.61, 27.05], [-12.11, 5.1, 24.97], [-12.12, 2.13, 24.97], [-14.05, 0.6, 24.98], [-14.06, 2.08, 22.99], [-14.05, 5.12, 22.98], [-12.12, 3.59, 23.01], [-12.11, 5.05, 21.02], [-12.12, 2.02, 21.05], [-14.05, 0.54, 20.93], [-14.06, 2.02, 18.98], [-14.03, 4.96, 18.98], [-12.11, 3.47, 19.13], [-0.49, 5.2, 28.88], [-0.49, 2.02, 28.88], [-2.43, 0.6, 28.93], [-2.43, 2.12, 26.92], [-2.43, 5.11, 26.92], [-0.49, 3.61, 27.05], [-0.49, 5.1, 24.97], [-0.49, 2.13, 24.97], [-2.43, 0.6, 24.98], [-2.41, 2.11, 23.0], [-2.41, 5.15, 22.99], [-0.48, 3.61, 22.99], [-0.49, 5.1, 21.0], [-0.48, 2.1, 21.01], [-2.41, 0.66, 20.94], [-2.46, 2.26, 19.02], [-2.47, 5.19, 19.01], [-0.5, 3.6, 19.06]], "largest_force_eV_per_A": 0.031}, "run_times": ["structure search with the learned potential PET-MAD and D3 (132 atoms): 141 s on 16 vCPUs (AMD EPYC).", "r²SCAN+rVV10 relaxation of a slab in our DFT code, 3 runs (60 to 132 atoms): 109 to 390 s each on 16 vCPUs (Intel Xeon).", "r²SCAN+rVV10 single point of a slab in our DFT code, 3 runs (60 to 132 atoms): 68 to 439 s each on 16 vCPUs (Intel Xeon)."]}